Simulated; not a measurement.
{"formula": "GaV2O4", "space_group": "I4_1/amd", "property": "magnetic moments under pressure", "method": {"name": "r²SCAN+U (U = 1 eV on V), from cells of slightly less and more volume with the shape and atoms relaxed, at 0 K", "program": "dft", "known_error": "In our tests of r²SCAN on three strongly magnetic metals, the net moment's fall with pressure was within 12% of the measured one in two of them, but three times too small in YFe₂, and in 29 crystals whose d ln m/d ln V was 1 or more, another meta-GGA found no magnetic order in half, and typically differed by a factor of two in the rest."}, "notes": ["The remaining notes are on the crystal's structure and ground state.", "r²SCAN+U can choose the wrong magnetic order, or give one to a crystal that really has none."], "caution": "The crystal's structure or ground state is in some doubt; see the notes after the results.", "values": {"log_moment_slope_with_log_volume": 0.25, "hydrostatic_bulk_modulus_GPa": 208}, "structure": {"origin_choice": 2, "cell": {"a": 5.874, "c": 8.524}, "sites": [["Ga", "4a", 0, 0.75, 0.125], ["V", "8d", 0, 0, 0.5], ["O", "16h", 0, 0.0049, 0.2541]], "relaxed_in": "r²SCAN+U (U = 1 eV on V)", "starting_structure": "a calculated one from the Open Quantum Materials Database"}, "ground_state": {"method": "r²SCAN+U", "program": "dft", "energy_above_hull_meV_per_atom": 0, "magnetic_order": "antiferromagnetic"}, "notes_on_the_results": {"notes": ["With 2% less and more volume (steps of 0.02 in ln V), and the shape and atoms relaxed, in the same magnetic order, the pressure changes by +4.33 and −3.97 GPa, which is a bulk modulus of 208 GPa. Each 1% of volume changes a by 0.33% and c by 0.34%.", "The integral of the spin density's size, which is 0.70 μB per atom, changes by −0.51% when squeezed and by +0.50% when stretched, so d ln m/d ln V is 0.25.", "The remaining notes are on the crystal's structure and ground state.", "The crystal comes out as a metal with its U, which suits insulators: a U favours moments, and an order of charges or orbitals that would open a gap can be missed."]}, "run_times": {"this_property": ["r²SCAN+U relaxation in a fixed cell, 6 runs (14 atoms, 600 k-points, spin-polarised): from 31 s (2 steps) to 66 s (3 steps) on 16 vCPUs (AMD EPYC), summing to 5.0 min."]}}